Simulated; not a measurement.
{"formula": "Rb3Ti2Br9", "space_group": "Cmc2_1", "property": "infrared spectrum", "method": {"name": "r²SCAN+U+rVV10 (U = 1.4 eV on Ti), from the harmonic vibrations at Γ and the Born charges, with those charges from Berry phases, and with the electronic permittivity in PBEsol+U (U = 4 eV on Ti)", "program": "dft", "known_error": "In our tests of r²SCAN on 200 measured infrared and Raman lines of 41 crystals, half of the frequencies were within 1.6% and nine in ten within 7%, soft ones worst, but no intensity was compared with a measurement; none of those tests was on a magnet."}, "notes": ["By symmetry, the optical modes are 17A2, seen in Raman spectra alone; and 24A1 + 16B1 + 24B2, seen in both Raman and infrared spectra.", "Only a few kinds of bond are examined in naming a mode's motion, so it may also stretch others.", "The lines are at their harmonic, transverse frequencies, and a negative one is imaginary. Stability away from Γ wasn't calculated. Intensities are areas, averaged over directions and for a mole of the formula as it's written. A relative one has the largest as 100, and is null where symmetry forbids the line. Brackets give the direction of the field that is absorbed. Only the main shares of the kinetic energy are given.", "The remaining notes are on the crystal's structure and ground state.", "In our tests on five chlorides and bromides, the gap in r²SCAN with a U was up to 1.5 eV too narrow.", "r²SCAN+U+rVV10 can choose the wrong magnetic order, or give one to a crystal that really has none.", "A U can give moments to a compound with one d electron that really has none, as it does the metal SrVO₃, and VO₂, whose ions really pair.", "With a U, an order of the d orbitals can distort a crystal far more than it really does."], "caution": "Some of these results are doubtful; see the notes after them.", "structure": {"cell": {"a": 7.363, "b": 12.902, "c": 18.626}, "sites": [["Rb", "4a", 0, 0.0068, 0], ["Rb", "4a", 0, 0.3241, 0.3219], ["Rb", "4a", 0, 0.338, 0.6792], ["Ti", "4a", 0, 0.3366, 0.094], ["Ti", "4a", 0, 0.3431, 0.9086], ["Br", "4a", 0, 0.1679, 0.1633], ["Br", "4a", 0, 0.1779, 0.836], ["Br", "4a", 0, 0.4992, 0.5047], ["Br", "8b", 0.2412, 0.2579, 0.9995], ["Br", "8b", 0.2465, 0.0869, 0.6641], ["Br", "8b", 0.2477, 0.4268, 0.8377]], "relaxed_in": "r²SCAN+U+rVV10 (U = 1.4 eV on Ti)", "starting_structure": "a calculated one from the Materials Cloud three-dimensional crystals database, as copied in the data set Massive Atomic Diversity"}, "values": {"infrared_active_lines": 64, "strongest_line_cm-1": 254, "its_intensity_km_per_mol": 378, "total_intensity_km_per_mol": 1987, "highest_polar_longitudinal_frequency_cm-1": 304, "lines": [{"frequency_cm-1": -4, "symmetry": "A2", "relative_intensity": null, "raman_active": true, "kinetic_energy": "Br 67%, Rb 24%"}, {"frequency_cm-1": 14, "symmetry": "A2", "relative_intensity": null, "raman_active": true, "kinetic_energy": "Br 70%, Rb 22%"}, {"frequency_cm-1": 15, "symmetry": "B1 (∥ a)", "relative_intensity": 0, "raman_active": true, "kinetic_energy": "Br 91%", "motion": "turns Ti₂Br₉ groups"}, {"frequency_cm-1": 15, "symmetry": "A1 (∥ c)", "relative_intensity": 0, "raman_active": true, "kinetic_energy": "Br 70%, Rb 26%", "motion": "turns Ti₂Br₉ groups"}, {"frequency_cm-1": 16, "symmetry": "A2", "relative_intensity": null, "raman_active": true, "kinetic_energy": "Br 99%", "motion": "turns Ti₂Br₉ groups"}, {"frequency_cm-1": 23, "symmetry": "A1 (∥ c)", "relative_intensity": 0, "raman_active": true, "kinetic_energy": "Br 72%, Rb 17%", "motion": "shifts Ti₂Br₉ groups"}, {"frequency_cm-1": 24, "symmetry": "B2 (∥ b)", "relative_intensity": 0, "raman_active": true, "kinetic_energy": "Br 93%", "motion": "turns Ti₂Br₉ groups"}, {"frequency_cm-1": 31, "symmetry": "B1 (∥ a)", "relative_intensity": 0, "raman_active": true, "kinetic_energy": "Br 96%", "motion": "turns Ti₂Br₉ groups"}, {"frequency_cm-1": 35, "symmetry": "B1 (∥ a)", "relative_intensity": 0, "raman_active": true, "kinetic_energy": "Br 49%, Rb 47%"}, {"frequency_cm-1": 37, "symmetry": "B2 (∥ b)", "relative_intensity": 0, "raman_active": true, "kinetic_energy": "Rb 48%, Br 47%"}, {"frequency_cm-1": 39, "symmetry": "B1 (∥ a)", "relative_intensity": 0, "raman_active": true, "kinetic_energy": "Br 82%, Rb 17%", "motion": "bends Ti₂Br₉ groups"}, {"frequency_cm-1": 44, "symmetry": "A2", "relative_intensity": null, "raman_active": true, "kinetic_energy": "Br 88%", "motion": "bends Ti₂Br₉ groups"}, {"frequency_cm-1": 44, "symmetry": "A1 (∥ c)", "relative_intensity": 1, "raman_active": true, "kinetic_energy": "Br 68%, Rb 32%", "motion": "bends Ti₂Br₉ groups"}, {"frequency_cm-1": 44, "symmetry": "B2 (∥ b)", "relative_intensity": 2, "raman_active": true, "kinetic_energy": "Rb 55%, Br 43%"}, {"frequency_cm-1": 49, "symmetry": "A2", "relative_intensity": null, "raman_active": true, "kinetic_energy": "Br 92%", "motion": "bends Ti₂Br₉ groups"}, {"frequency_cm-1": 49, "symmetry": "B2 (∥ b)", "relative_intensity": 0, "raman_active": true, "kinetic_energy": "Rb 93%"}, {"frequency_cm-1": 49, "symmetry": "A1 (∥ c)", "relative_intensity": 0, "raman_active": true, "kinetic_energy": "Rb 93%"}, {"frequency_cm-1": 50, "symmetry": "B1 (∥ a)", "relative_intensity": 0, "raman_active": true, "kinetic_energy": "Rb 87%"}, {"frequency_cm-1": 50, "symmetry": "A2", "relative_intensity": null, "raman_active": true, "kinetic_energy": "Rb 88%"}, {"frequency_cm-1": 51, "symmetry": "A1 (∥ c)", "relative_intensity": 0, "raman_active": true, "kinetic_energy": "Rb 83%"}, {"frequency_cm-1": 52, "symmetry": "A2", "relative_intensity": null, "raman_active": true, "kinetic_energy": "Rb 57%, Br 42%"}, {"frequency_cm-1": 53, "symmetry": "B2 (∥ b)", "relative_intensity": 0, "raman_active": true, "kinetic_energy": "Rb 67%, Br 31%"}, {"frequency_cm-1": 53, "symmetry": "B2 (∥ b)", "relative_intensity": 2, "raman_active": true, "kinetic_energy": "Rb 85%"}, {"frequency_cm-1": 53, "symmetry": "A1 (∥ c)", "relative_intensity": 6, "raman_active": true, "kinetic_energy": "Rb 77%, Br 22%"}, {"frequency_cm-1": 54, "symmetry": "B1 (∥ a)", "relative_intensity": 0, "raman_active": true, "kinetic_energy": "Br 93%", "motion": "bends Ti₂Br₉ groups"}, {"frequency_cm-1": 54, "symmetry": "A1 (∥ c)", "relative_intensity": 0, "raman_active": true, "kinetic_energy": "Rb 81%, Br 17%"}, {"frequency_cm-1": 57, "symmetry": "B2 (∥ b)", "relative_intensity": 7, "raman_active": true, "kinetic_energy": "Rb 79%, Br 18%"}, {"frequency_cm-1": 58, "symmetry": "A1 (∥ c)", "relative_intensity": 13, "raman_active": true, "kinetic_energy": "Rb 82%, Br 16%"}, {"frequency_cm-1": 58, "symmetry": "B1 (∥ a)", "relative_intensity": 20, "raman_active": true, "kinetic_energy": "Rb 76%, Br 23%"}, {"frequency_cm-1": 59, "symmetry": "B2 (∥ b)", "relative_intensity": 7, "raman_active": true, "kinetic_energy": "Rb 69%, Br 26%"}, {"frequency_cm-1": 60, "symmetry": "A2", "relative_intensity": null, "raman_active": true, "kinetic_energy": "Rb 67%, Br 31%"}, {"frequency_cm-1": 60, "symmetry": "A1 (∥ c)", "relative_intensity": 0, "raman_active": true, "kinetic_energy": "Rb 72%, Br 26%"}, {"frequency_cm-1": 61, "symmetry": "B2 (∥ b)", "relative_intensity": 2, "raman_active": true, "kinetic_energy": "Br 65%, Rb 34%", "motion": "bends Ti₂Br₉ groups"}, {"frequency_cm-1": 67, "symmetry": "A2", "relative_intensity": null, "raman_active": true, "kinetic_energy": "Br 96%", "motion": "bends Ti₂Br₉ groups"}, {"frequency_cm-1": 68, "symmetry": "B1 (∥ a)", "relative_intensity": 0, "raman_active": true, "kinetic_energy": "Br 98%", "motion": "bends Ti₂Br₉ groups"}, {"frequency_cm-1": 69, "symmetry": "A2", "relative_intensity": null, "raman_active": true, "kinetic_energy": "Br 84%", "motion": "bends Ti₂Br₉ groups"}, {"frequency_cm-1": 73, "symmetry": "B1 (∥ a)", "relative_intensity": 4, "raman_active": true, "kinetic_energy": "Br 73%, Rb 21%", "motion": "bends Ti₂Br₉ groups"}, {"frequency_cm-1": 80, "symmetry": "A1 (∥ c)", "relative_intensity": 0, "raman_active": true, "kinetic_energy": "Br 96%", "motion": "bends Ti₂Br₉ groups"}, {"frequency_cm-1": 82, "symmetry": "B1 (∥ a)", "relative_intensity": 8, "raman_active": true, "kinetic_energy": "Br 84%", "motion": "bends Ti₂Br₉ groups"}, {"frequency_cm-1": 85, "symmetry": "B2 (∥ b)", "relative_intensity": 0, "raman_active": true, "kinetic_energy": "Br 83%", "motion": "bends Ti₂Br₉ groups"}, {"frequency_cm-1": 86, "symmetry": "A2", "relative_intensity": null, "raman_active": true, "kinetic_energy": "Br 94%", "motion": "bends Ti₂Br₉ groups"}, {"frequency_cm-1": 87, "symmetry": "B2 (∥ b)", "relative_intensity": 0, "raman_active": true, "kinetic_energy": "Br 69%, Rb 25%", "motion": "bends Ti₂Br₉ groups"}, {"frequency_cm-1": 87, "symmetry": "A1 (∥ c)", "relative_intensity": 0, "raman_active": true, "kinetic_energy": "Br 91%", "motion": "bends Ti₂Br₉ groups"}, {"frequency_cm-1": 91, "symmetry": "B2 (∥ b)", "relative_intensity": 0, "raman_active": true, "kinetic_energy": "Br 95%", "motion": "bends Ti₂Br₉ groups"}, {"frequency_cm-1": 95, "symmetry": "A1 (∥ c)", "relative_intensity": 0, "raman_active": true, "kinetic_energy": "Br 96%", "motion": "bends Ti₂Br₉ groups"}, {"frequency_cm-1": 97, "symmetry": "B1 (∥ a)", "relative_intensity": 0, "raman_active": true, "kinetic_energy": "Br 86%"}, {"frequency_cm-1": 100, "symmetry": "A2", "relative_intensity": null, "raman_active": true, "kinetic_energy": "Br 84%, Ti 15%", "motion": "stretches Ti–Br antisymmetrically"}, {"frequency_cm-1": 105, "symmetry": "B2 (∥ b)", "relative_intensity": 0, "raman_active": true, "kinetic_energy": "Br 82%, Ti 18%", "motion": "bends Ti₂Br₉ groups"}, {"frequency_cm-1": 108, "symmetry": "A2", "relative_intensity": null, "raman_active": true, "kinetic_energy": "Br 91%", "motion": "bends Ti₂Br₉ groups"}, {"frequency_cm-1": 108, "symmetry": "B1 (∥ a)", "relative_intensity": 5, "raman_active": true, "kinetic_energy": "Br 93%", "motion": "bends Ti₂Br₉ groups"}, {"frequency_cm-1": 109, "symmetry": "A1 (∥ c)", "relative_intensity": 1, "raman_active": true, "kinetic_energy": "Br 82%, Ti 18%", "motion": "bends Ti₂Br₉ groups"}, {"frequency_cm-1": 110, "symmetry": "A1 (∥ c)", "relative_intensity": 2, "raman_active": true, "kinetic_energy": "Br 91%", "motion": "bends Ti₂Br₉ groups"}, {"frequency_cm-1": 112, "symmetry": "B2 (∥ b)", "relative_intensity": 0, "raman_active": true, "kinetic_energy": "Br 96%", "motion": "bends Ti₂Br₉ groups"}, {"frequency_cm-1": 113, "symmetry": "B1 (∥ a)", "relative_intensity": 0, "raman_active": true, "kinetic_energy": "Br 98%", "motion": "bends Ti₂Br₉ groups"}, {"frequency_cm-1": 113, "symmetry": "A2", "relative_intensity": null, "raman_active": true, "kinetic_energy": "Br 96%", "motion": "bends Ti₂Br₉ groups"}, {"frequency_cm-1": 114, "symmetry": "A1 (∥ c)", "relative_intensity": 0, "raman_active": true, "kinetic_energy": "Br 95%", "motion": "bends Ti₂Br₉ groups"}, {"frequency_cm-1": 116, "symmetry": "B2 (∥ b)", "relative_intensity": 0, "raman_active": true, "kinetic_energy": "Br 95%", "motion": "bends Ti₂Br₉ groups"}, {"frequency_cm-1": 117, "symmetry": "A1 (∥ c)", "relative_intensity": 0, "raman_active": true, "kinetic_energy": "Br 99%"}, {"frequency_cm-1": 117, "symmetry": "B2 (∥ b)", "relative_intensity": 0, "raman_active": true, "kinetic_energy": "Br 99%"}, {"frequency_cm-1": 127, "symmetry": "B2 (∥ b)", "relative_intensity": 0, "raman_active": true, "kinetic_energy": "Br 88%", "motion": "bends Ti₂Br₉ groups"}, {"frequency_cm-1": 128, "symmetry": "A1 (∥ c)", "relative_intensity": 0, "raman_active": true, "kinetic_energy": "Br 87%", "motion": "bends Ti₂Br₉ groups"}, {"frequency_cm-1": 134, "symmetry": "A2", "relative_intensity": null, "raman_active": true, "kinetic_energy": "Br 97%", "motion": "stretches Ti–Br"}, {"frequency_cm-1": 137, "symmetry": "B1 (∥ a)", "relative_intensity": 0, "raman_active": true, "kinetic_energy": "Br 96%", "motion": "stretches Ti–Br"}, {"frequency_cm-1": 139, "symmetry": "A1 (∥ c)", "relative_intensity": 0, "raman_active": true, "kinetic_energy": "Br 97%", "motion": "stretches Ti–Br"}, {"frequency_cm-1": 141, "symmetry": "B2 (∥ b)", "relative_intensity": 1, "raman_active": true, "kinetic_energy": "Br 96%", "motion": "stretches Ti–Br"}, {"frequency_cm-1": 166, "symmetry": "A1 (∥ c)", "relative_intensity": 12, "raman_active": true, "kinetic_energy": "Br 88%", "motion": "stretches Ti–Br"}, {"frequency_cm-1": 172, "symmetry": "B2 (∥ b)", "relative_intensity": 0, "raman_active": true, "kinetic_energy": "Br 92%", "motion": "stretches Ti–Br"}, {"frequency_cm-1": 176, "symmetry": "B2 (∥ b)", "relative_intensity": 0, "raman_active": true, "kinetic_energy": "Br 97%", "motion": "stretches Ti–Br symmetrically"}, {"frequency_cm-1": 177, "symmetry": "A1 (∥ c)", "relative_intensity": 0, "raman_active": true, "kinetic_energy": "Br 96%", "motion": "stretches Ti–Br symmetrically"}, {"frequency_cm-1": 227, "symmetry": "B1 (∥ a)", "relative_intensity": 98, "raman_active": true, "kinetic_energy": "Ti 71%, Br 29%", "motion": "stretches Ti–Br antisymmetrically"}, {"frequency_cm-1": 228, "symmetry": "A2", "relative_intensity": null, "raman_active": true, "kinetic_energy": "Ti 72%, Br 28%", "motion": "stretches Ti–Br"}, {"frequency_cm-1": 250, "symmetry": "B2 (∥ b)", "relative_intensity": 0, "raman_active": true, "kinetic_energy": "Ti 73%, Br 27%", "motion": "stretches Ti–Br antisymmetrically"}, {"frequency_cm-1": 252, "symmetry": "A1 (∥ c)", "relative_intensity": 57, "raman_active": true, "kinetic_energy": "Ti 73%, Br 27%", "motion": "stretches Ti–Br"}, {"frequency_cm-1": 254, "symmetry": "B1 (∥ a)", "relative_intensity": 100, "raman_active": true, "kinetic_energy": "Ti 71%, Br 29%", "motion": "stretches Ti–Br antisymmetrically"}, {"frequency_cm-1": 256, "symmetry": "A2", "relative_intensity": null, "raman_active": true, "kinetic_energy": "Ti 71%, Br 29%", "motion": "stretches Ti–Br antisymmetrically"}, {"frequency_cm-1": 260, "symmetry": "A1 (∥ c)", "relative_intensity": 73, "raman_active": true, "kinetic_energy": "Ti 68%, Br 31%", "motion": "stretches Ti–Br"}, {"frequency_cm-1": 273, "symmetry": "A1 (∥ c)", "relative_intensity": 0, "raman_active": true, "kinetic_energy": "Ti 79%, Br 21%", "motion": "stretches Ti–Br"}, {"frequency_cm-1": 278, "symmetry": "B2 (∥ b)", "relative_intensity": 84, "raman_active": true, "kinetic_energy": "Ti 78%, Br 22%", "motion": "stretches Ti–Br"}, {"frequency_cm-1": 289, "symmetry": "B2 (∥ b)", "relative_intensity": 2, "raman_active": true, "kinetic_energy": "Ti 72%, Br 27%", "motion": "stretches Ti–Br"}, {"frequency_cm-1": 296, "symmetry": "B2 (∥ b)", "relative_intensity": 10, "raman_active": true, "kinetic_energy": "Ti 76%, Br 24%", "motion": "stretches Ti–Br symmetrically"}, {"frequency_cm-1": 296, "symmetry": "A1 (∥ c)", "relative_intensity": 0, "raman_active": true, "kinetic_energy": "Ti 75%, Br 24%", "motion": "stretches Ti–Br symmetrically"}]}, "ground_state": {"method": "r²SCAN+U+rVV10", "program": "dft", "energy_above_hull_meV_per_atom": 0, "magnetic_order": "ferromagnetic", "kind_of_order_is_decided_in_this_method": false}, "notes_on_the_results": {"notes": ["Those differ slightly, which adds to the error of any difference between the runs, and can by itself fail a check.", "HSE06 gave no electronic permittivity. One of its runs stopped before its end. So PBEsol stood in for HSE06, with a U of 4 eV on Ti. In our tests PBEsol+U's value was 8 to 34% above HSE06's in seven magnets, and 81% in one with a narrow gap, so it doesn't compare well with another crystal's in HSE06.", "The second strongest line, at 227 cm⁻¹, is 98% as strong as the strongest, so a small error could make them change places.", "The Born charges, as means over directions and each element's atoms, are 1.28 for Rb, 3.21 for Ti and −1.14 for Br. A line's dipole needn't follow from the mean Born charges, since their principal values run from 2.50 to 4.04 for Ti and from −2.22 to −0.62 for Br.", "The lowest vibration at Γ, at 4i cm⁻¹, is too near zero to tell whether the crystal would distort.", "The remaining notes are on the crystal's structure and ground state.", "The crystal's relaxation began in space group P6_3/mmc with 28 atoms in the primitive cell, and didn't keep that symmetry.", "The magnetic order is undecided, since the lowest states are too close to rank with confidence.", "The gap depends on the order: in r²SCAN+U+rVV10 and on the same k-points, another state, with opposed spins and no net moment, has a gap that is 0.07 eV wider."]}, "run_times": {"this_property": ["r²SCAN+U+rVV10 finite-difference Γ-point phonons with their ground state (28 atoms, 30 k-points, spin-polarised): 36 min on 16 vCPUs (AMD EPYC).", "r²SCAN+U+rVV10 single point with Berry-phase polarisation, 51 runs (28 atoms, 50 k-points, spin-polarised): 54 s to 2.5 min each on 16 vCPUs (AMD EPYC), summing to 90 min.", "HSE06 single point (28 atoms, 12 k-points, spin-polarised): 26 min on 16 vCPUs (AMD EPYC).", "HSE06 DFPT permittivity and Born charges with their ground state, unfinished (28 atoms, 12 k-points, spin-polarised): 10 h on 32 vCPUs (AMD EPYC).", "PBEsol+U single point, 2 runs (28 atoms, 12 k-points, spin-polarised): 51 to 76 s each on 4 vCPUs (AMD EPYC).", "PBEsol+U single point (28 atoms, 50 k-points, spin-polarised): 30 s on 16 vCPUs (AMD EPYC).", "PBEsol+U search for the lowest filling of the orbitals (28 atoms, 4 k-points, spin-polarised, light settings): 9.9 min on 4 vCPUs (AMD EPYC).", "PBEsol+U single point with band energies, 2 runs (28 atoms, 50 k-points, spin-polarised): 36 s (bands at 4 k-points) and 50 s (bands at 28 k-points) on 16 vCPUs (AMD EPYC).", "PBEsol+U DFPT permittivity and Born charges with their ground state (28 atoms, 24 k-points, 96-point k-mesh for the field's response in a reduced basis, spin-polarised): 10 min on 16 vCPUs (AMD EPYC).", "r²SCAN+U+rVV10 finite-difference Γ-point phonons with their ground state (28 atoms, 147 k-points, spin-polarised): 9.1 h on 16 vCPUs (AMD EPYC).", "Together these used 510 vCPU-hours."]}}